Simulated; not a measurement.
{"formula": "Bi8Ti4O21", "space_group": "C2", "property": "relaxed structure and formation energy", "method": {"name": "r²SCAN", "program": "dft", "known_error": "On oxides and halides in our tests, it missed measured formation enthalpies by 0.07 eV per atom and volumes by 1% on average. Its competing phases and elements may have used one too. Put on one zero, their energies agreed within 0.13 meV per atom in nine of ten, but about one magnetic run in fifty ended in another state."}, "notes": ["A learned potential took the relaxation's first steps, and DFT finished it. No distortion of lower symmetry was looked for, except any that an order of spins or orbitals brings, so the crystal may be unstable against one.", "The values with spin–orbit coupling rest on a further run, with no atom moved. All the others leave it out. In our tests on four compounds of Pb, formation energies lay 0.12 eV per atom below measured enthalpies on average without the coupling, and 0.03 below with it.", "The hull is built from a list of measured and predicted phases of these elements, in the same method. Most of those were relaxed by a learned potential and then loosely by DFT, which in a few left the potential's cell as it was.", "In our tests the cohesive energies of 22 transition metals missed by 0.4 eV per atom on average, and a compound carries its elements' errors in proportion.", "Without spin–orbit coupling, which lowers free atoms of Tl, Pb, Bi and Po, the cohesive energy is too high.", "A label such as Bi1 counts that element's sites, in the structure's order.", "The formation energy is relative to rhombohedral Bi, ω-Ti (lower in r²SCAN than its usual form) and O₂ molecules.", "Our list of phases has no other structure of this formula, so none was compared.", "The gap in r²SCAN is typically 20 to 30% too narrow, by our tests."], "values": {"formation_energy_eV_per_atom": -2.02, "energy_above_hull_meV_per_atom": 5, "cohesive_energy_eV_per_atom": 4.95, "band_gap_eV": 1.95, "gap_is_direct": false, "least_direct_gap_eV": 1.97, "density_g_per_cm3": 8.29, "volume_Å3_per_atom": 13.35, "magnetic_order": "none", "formation_energy_with_spin_orbit_eV_per_atom": -1.902, "band_gap_with_spin_orbit_eV": 1.9, "least_direct_gap_with_spin_orbit_eV": 1.91, "dimensions_of_bonding": 3, "is_polar": true, "nearest_neighbours_Å": {"Ti–O": 1.76, "Bi–O": 2.03}, "neighbours": {"Bi1 and Bi2": "8 O (6 at 2.26 to 2.52 and 2 at 2.96 Å) [2 more O at 3.15 to 3.17 Å]", "Bi3, Bi4, Bi5 and Bi6": "6 O at 2.18 to 2.57 Å", "Bi7": "6 O at 2.03 to 2.17 Å [BiO₆ octahedron, angles 81 to 102°]", "Bi8": "8 O at 2.29 to 2.74 Å [2 more O at 3.22 to 3.31 Å]", "Ti1 and Ti2": "6 O at 1.84 to 2.09 Å [TiO₆ octahedron, uneven bonds, angles 82 to 101°]", "Ti3 and Ti4": "6 O at 1.76 to 2.32 Å [TiO₆ octahedron, uneven bonds, angles 76 to 104°]", "Ti5": "6 O (5 at 1.76 to 2.08 and 1 at 2.59 Å) [TiO₆ octahedron, uneven bonds, angles 73 to 104°]", "O1 and O2": "2 Ti (1 at 1.84 and 1 at 2.09 Å) (160° apart) and 3 Bi (1 at 2.48 and 2 at 2.96 Å)", "O3 and O4": "2 Ti (1 at 1.98 and 1 at 2.31 to 2.32 Å) and 2 Bi at 2.26 to 2.42 Å", "O5 and O6": "2 Ti at 1.94 to 2.11 Å (146° apart) and 2 Bi at 2.33 to 2.52 Å", "O7 and O8": "2 Ti at 1.90 to 2.04 Å (155° apart) and 1 Bi at 2.33 Å", "O9, O10 and O16": "1 Ti at 1.76 Å and 2 Bi at 2.50 to 2.57 Å", "O11, O12 and O13": "4 Bi at 2.18 to 2.52 Å", "O14": "4 Bi (3 at 2.19 to 2.28 and 1 at 2.56 Å)", "O15": "3 Bi (1 at 2.03, 1 at 2.47 and 1 at 2.51 Å)", "O17": "1 Ti at 1.88 Å and 2 Bi at 2.12 and 2.74 Å", "O18": "1 Ti at 2.00 Å and 2 Bi at 2.08 and 2.38 Å", "O19 and O20": "1 Ti at 1.93 to 2.08 Å and 3 Bi (1 at 2.10 to 2.16 and 2 at 2.44 to 2.67 Å)", "O21": "3 Bi (1 at 2.17, 1 at 2.29 and 1 at 2.33 Å) and 1 Ti at 2.59 Å"}, "shortest_distances_of_other_pairs_Å": {"Bi–Ti": 3.19, "Bi–Bi": 3.39, "Ti–Ti": 3.85}, "lowest_mixture_of_other_formulas": [{"formula": "Bi4Ti3O12", "space_group": "Aea2", "share_of_atoms": 0.768, "formation_energy_eV_per_atom": -2.29, "structure_is_from": "the Materials Project"}, {"formula": "BiO2", "space_group": "C2/c", "share_of_atoms": 0.121, "formation_energy_eV_per_atom": -1.1, "structure_is_from": "the Materials Project"}, {"formula": "Bi4O7", "space_group": "P-1", "share_of_atoms": 0.111, "formation_energy_eV_per_atom": -1.197, "structure_is_from": "the Materials Project"}], "energy_above_that_mixture_meV_per_atom": 5}, "structure": {"cell": {"a": 59.196, "b": 5.489, "c": 5.446, "beta": 95.14}, "sites": [["Bi", "4c", 0.0369, 0, 0.0368], ["Bi", "4c", 0.0369, 0.5001, 0.535], ["Bi", "4c", 0.118, 0.4759, 0.5875], ["Bi", "4c", 0.1181, 0.9787, 0.1379], ["Bi", "4c", 0.1612, 0.4806, 0.13], ["Bi", "4c", 0.1613, 0.9791, 0.6786], ["Bi", "4c", 0.2117, 0.5643, 0.7088], ["Bi", "4c", 0.2481, 0.5048, 0.2457], ["Ti", "2a", 0, 0.545, 0], ["Ti", "2b", 0, 0.045, 0.5], ["Ti", "4c", 0.0711, 0.0503, 0.5717], ["Ti", "4c", 0.0711, 0.5501, 0.0669], ["Ti", "4c", 0.2095, 0.0574, 0.2053], ["O", "4c", 0.0051, 0.3325, 0.2596], ["O", "4c", 0.0051, 0.8326, 0.2504], ["O", "4c", 0.0326, 0.097, 0.6012], ["O", "4c", 0.0326, 0.5971, 0.9623], ["O", "4c", 0.0612, 0.3011, 0.2877], ["O", "4c", 0.0613, 0.8011, 0.3315], ["O", "4c", 0.0688, 0.3609, 0.7741], ["O", "4c", 0.0689, 0.8607, 0.8599], ["O", "4c", 0.1004, 0.0623, 0.5383], ["O", "4c", 0.1004, 0.558, 0.1579], ["O", "4c", 0.1395, 0.2545, 0.372], ["O", "4c", 0.1397, 0.2564, 0.8747], ["O", "4c", 0.1396, 0.7561, 0.3965], ["O", "4c", 0.1399, 0.7578, 0.8989], ["O", "4c", 0.1778, 0.5605, 0.7375], ["O", "4c", 0.1805, 0.0643, 0.1012], ["O", "4c", 0.2105, 0.8982, 0.5121], ["O", "4c", 0.2126, 0.3785, 0.3767], ["O", "4c", 0.2216, 0.7943, 0.0211], ["O", "4c", 0.223, 0.28, 0.9474], ["O", "4c", 0.2477, 0.599, 0.662]], "relaxed_in": "r²SCAN", "before_relaxation": {"source": "a guess, made by putting other elements into another crystal's structure, and relaxing or resizing it with learned potentials", "space_group": "C2", "cell": {"a": 59.376, "b": 5.5, "c": 5.451, "beta": 95.25}, "sites": [["Bi", "4c", 0.0371, 0, 0.0365], ["Bi", "4c", 0.0371, 0.5001, 0.5379], ["Bi", "4c", 0.1185, 0.4792, 0.5917], ["Bi", "4c", 0.1185, 0.981, 0.1419], ["Bi", "4c", 0.1617, 0.48, 0.1339], ["Bi", "4c", 0.1618, 0.9787, 0.6849], ["Bi", "4c", 0.2118, 0.5648, 0.7101], ["Bi", "4c", 0.2479, 0.5041, 0.2458], ["Ti", "2a", 0, 0.5446, 0], ["Ti", "2b", 0, 0.0446, 0.5], ["Ti", "4c", 0.0713, 0.0496, 0.5727], ["Ti", "4c", 0.0713, 0.5493, 0.0701], ["Ti", "4c", 0.2097, 0.058, 0.206], ["O", "4c", 0.0052, 0.3339, 0.26], ["O", "4c", 0.0052, 0.834, 0.2506], ["O", "4c", 0.0325, 0.0978, 0.603], ["O", "4c", 0.0324, 0.5981, 0.9622], ["O", "4c", 0.0612, 0.3002, 0.2913], ["O", "4c", 0.0613, 0.8001, 0.3315], ["O", "4c", 0.0687, 0.3565, 0.7793], ["O", "4c", 0.0688, 0.8566, 0.8585], ["O", "4c", 0.1004, 0.0608, 0.5412], ["O", "4c", 0.1004, 0.5572, 0.16], ["O", "4c", 0.1396, 0.2562, 0.374], ["O", "4c", 0.14, 0.2585, 0.8781], ["O", "4c", 0.1397, 0.7569, 0.4011], ["O", "4c", 0.1403, 0.7595, 0.9033], ["O", "4c", 0.178, 0.5636, 0.742], ["O", "4c", 0.1808, 0.0675, 0.0994], ["O", "4c", 0.2102, 0.8951, 0.5094], ["O", "4c", 0.2126, 0.3778, 0.3789], ["O", "4c", 0.2216, 0.7942, 0.0203], ["O", "4c", 0.2228, 0.2809, 0.9478], ["O", "4c", 0.2477, 0.598, 0.6651]]}}, "notes_on_the_results": {"notes": ["Through its 6 to 8 O, each Bi shares faces with 0 to 1 Bi and 0 to 2 Ti, edges with 2 to 6 Bi and 0 to 4 Ti, and corners with 2 to 4 Bi and 1 to 5 Ti. Through their 6 O, Ti1 and Ti2 each share faces with 2 Bi, edges with 4 Bi, and corners with 2 Bi and 6 Ti (Ti–O–Ti 155 to 160°). Through their 6 O, Ti3 and Ti4 each share a face with 1 Bi, edges with 2 Bi, and corners with 3 Bi and 5 Ti (Ti–O–Ti 146 to 155°). Through its 6 O, Ti5 shares a face with 1 Bi, edges with 2 Bi, and corners with 8 Bi.", "The relaxed crystal is itself among the listed phases, one built by analogy with a form of Bi₇Ti₄NbO₂₁.", "No moments survive from a start with parallel spins.", "The band gap is indirect, from a point near k = (0.27, 0, −0.27) to a point near k = (0.68, 0.47, −0.5). The least direct gap lies at the zone-boundary point k = (0.5, 0.5, −0.5). Here k is in the reciprocal axes of the conventional cell."]}, "run_times": {"relaxation_and_ground_state": ["The learned potential PET-MAD, first guess at the structure, which DFT may not use (66 atoms): 29 s on 4 vCPUs (AMD EPYC).", "r²SCAN single point, 3 runs (66 atoms): from 38 s (20 k-points) to 67 s (25 k-points, spin-polarised) on 16 vCPUs (AMD EPYC), summing to 2.8 min.", "r²SCAN relaxation (66 atoms, 25 k-points, 9 steps): 95 s on 16 vCPUs (AMD EPYC).", "r²SCAN single point with band energies, 3 runs (66 atoms, 25 k-points): from 95 s (bands at 44 k-points) to 1.8 min (bands at 49 k-points) on 16 vCPUs (AMD EPYC), summing to 5.0 min.", "r²SCAN+SOC single point with band energies (66 atoms, 20 k-points, bands at 13 k-points): 5.6 min on 16 vCPUs (Intel Xeon).", "Together these used 4.0 vCPU-hours."]}}